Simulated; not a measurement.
{"material": "AlN with Be on 8.33% of the cation sites and Ti on 8.33% of the cation sites, stress-free", "series": ["AlN with 4 X on cation sites and 4 Ti on cation sites, in a cell of 48 formula units, stress-free: the element X changes", "AlN with n Be on cation sites and n Ti on cation sites, in a cell of 48 formula units, stress-free: the number n changes", "AlN with 4 Be on cation sites and 4 X on cation sites, in a cell of 48 formula units, stress-free: the element X changes"], "method": "Plane-wave PAW DFT in our DFT code, with static nuclei, in a neutral periodic cell of 48 formula units, Al40Be4Ti4N48. Structures were searched with the learned potential PET-MAD, which also proposed the steps, and relaxed on r²SCAN+rVV10's forces at the k-point (¼, ¼, ¼). Values in r²SCAN, PBEsol and LDA are each relaxed again in that functional, on its own lattice, and HSE06's are single points on the r²SCAN+rVV10 structures. Energies, gaps and charges are taken on four k-points that include Γ, after a search for lower electronic states, which also tries spin in the main method, and in the others if the gap is narrow. A gap is between the last filled and the first empty level there, a defect's included. The smooth cutoff is centred at 570 eV, or 510 eV in HSE06. The cell's size and c/a are free, and it keeps its hexagonal shape. The cations are in one fixed quasi-random arrangement. Coordinations are Hoppe's effective ones, with their weighted bond lengths. The dopants' and vacancies' sites aren't searched again in the reversed state, so it can differ in energy. Uniform reversal is a climbing elastic band on which the columns of atoms along c are held in step. The atoms are otherwise free. A barrier is its top over the starting state. That top wasn't tested for a second unstable direction, so a lower way may lie beside it. The polarisation is half the charge that a reversal moves along c, by Berry phases. Those phases, and the images' and the reversed state's energies, are at (¼, ¼, ¼). The steepest slope is the field along c at which the band's own path would run downhill throughout. Nothing is relaxed in a field, so it only estimates the intrinsic coercive field. Real films switch by nuclei and moving walls, at lower fields. The free path holds no atoms, and its barrier depends on the cell's size. It was searched with PET-MAD, on which its way between the saddles rests. The other methods have only the saddle that is highest in the main one.", "known_errors": ["The checks against measurements give mean differences, for r²SCAN+rVV10 unless another method is named. Our marks were set beforehand. A value's is in brackets, and changes between compositions or stresses have to be within 50% of their size, with 80% going the right way.", "The polarisation, against the remanent one of AlScN, AlBN, AlYN, AlGdN, GaScN and ZnMgO films: 7% off on 15 values (mark 10%); the changes are 37% off; 6 of 6 go the right way. This met our marks.", "The steepest slope of a uniform reversal's energy against its polarisation, in stress-free cells, against alloy films' coercive fields: 4.0 times as large on 9 values (mark 50%). This missed our marks. In clamped AlScN it's 6 times. Films switch by nuclei and moving walls.", "That slope's relative changes, against those of coercive fields: the changes are 39% off; 12 of 14 go the right way. This met our marks.", "Barriers have no measured values. Other dopants weren't checked, nor the effects of vacancies.", "VASP's r²SCAN+rVV10 differs by 1% on 6 barriers (of 228 meV per formula unit on average).", "In undoped crystals, on 24 barriers (of 409 meV per formula unit on average), the differences from the RPA are 3% for r²SCAN+rVV10, 4% for r²SCAN, 8% for PBEsol, 4% for LDA and 2% for HSE06.", "The free path is searched twice, the second time harder, and the lower sound one is kept. ", "Our DFT code warns that the Berry phases' mesh is coarse, but 2×2×4 k-points changed 7 polarisations by 0.2% at most.", "Another quasi-random arrangement of the dopants changed 12 uniform barriers by 4% on average, and 19 meV per formula unit at most."], "starting_state": {"r²SCAN+rVV10": {"a_A": 3.107, "c_A": 4.929, "c_over_a": 1.586, "mean_u": 0.3839, "least_and_most_buckling_of_a_column_A": [0.54, 0.63], "volume_per_cation_site_A3": 20.61, "by_element": {"Al": {"coordination": 4.0, "bond_A": 1.886, "bader_charge_e": 2.5}, "Be": {"coordination": 3.9, "bond_A": 1.827, "bader_charge_e": 1.73}, "Ti": {"coordination": 4.0, "bond_A": 1.913, "bader_charge_e": 2.04}, "N": {"coordination": 4.0, "bond_A": 1.885, "bader_charge_e": -2.4}}}, "gap_eV": {"r²SCAN+rVV10": 2.39, "HSE06": 3.29}}, "uniform_reversal": {"by the layered hexagonal structure": {"motion": "Each buckled layer flattens, and buckles the other way.", "barrier_meV_per_formula_unit": {"r²SCAN+rVV10": 159.7, "r²SCAN": 169.1, "PBEsol": 128.4, "LDA": 123.9, "HSE06": 158.3}, "polarisation_uC_per_cm2": {"r²SCAN+rVV10": 131.6, "r²SCAN": 131.6, "PBEsol": 130.3, "LDA": 132.0}, "steepest_slope_as_a_field_there_and_back_MV_per_cm": {"r²SCAN+rVV10": [21.2, 21.1], "r²SCAN": [22.3, 22.0], "PBEsol": [17.9, 17.7], "LDA": [17.9, 17.7]}, "reversed_state's_energy_meV_per_formula_unit": {"r²SCAN+rVV10": -2.2, "r²SCAN": -2.0, "PBEsol": -2.3, "LDA": -2.8}, "r²SCAN+rVV10": {"anions'_mean_travel_against_the_cations_A": 1.136, "effective_charge_of_an_anion_over_that_travel_e": -2.98, "images": {"charge_switched_uC_per_cm2": [0.0, 8.6, 20.6, 38.8, 64.6, 100.3, 144.8, 172.9, 202.7, 225.9, 242.4, 254.4, 263.3], "energy_meV_per_formula_unit": [0.0, 12.8, 44.9, 90.9, 133.8, 156.6, 159.6, 154.3, 127.1, 84.1, 41.9, 10.2, -2.2], "largest_force_left_eV_per_A": 0.07}}, "top": {"r²SCAN+rVV10": {"a_A": 3.268, "c_A": 4.197, "c_over_a": 1.284, "mean_u": 0.5101, "least_and_most_buckling_of_a_column_A": [-0.06, 0.0], "volume_per_cation_site_A3": 19.41, "by_element": {"Al": {"coordination": 4.5, "bond_A": 1.935, "bader_charge_e": 2.53}, "Be": {"coordination": 3.7, "bond_A": 1.848, "bader_charge_e": 1.75}, "Ti": {"coordination": 4.6, "bond_A": 1.955, "bader_charge_e": 2.06}, "N": {"coordination": 4.5, "bond_A": 1.932, "bader_charge_e": -2.42}}}, "gap_eV": {"r²SCAN+rVV10": 1.47, "HSE06": 2.41}}}}, "lowest_free_path_found": {"search": "PET-MAD relaxed 10 paths, towards 1 reversed state. The one that was kept, by its r²SCAN+rVV10 top, began as the route by the layered hexagonal structure, taken by single columns. It has 19 high summits in PET-MAD, of which r²SCAN+rVV10 refined 1.", "barrier_meV_per_formula_unit": {"r²SCAN+rVV10": 75.2, "r²SCAN": 71.7, "PBEsol": 74.1, "LDA": 77.0, "HSE06": 71.8}, "r²SCAN+rVV10": {"barrier_eV_per_cell": 3.61, "barrier_over_the_lowest_uniform_one": 0.47, "columns_at_the_top": {"under a fifth of the way": 7, "on their way": 2, "over four fifths of the way": 15}}, "top": {"r²SCAN+rVV10": {"a_A": 3.115, "c_A": 4.999, "c_over_a": 1.605, "mean_u": 0.5404, "least_and_most_buckling_of_a_column_A": [-0.63, 0.64], "volume_per_cation_site_A3": 21.0, "by_element": {"Al": {"coordination": 3.9, "bond_A": 1.882, "bader_charge_e": 2.5}, "Be": {"coordination": 3.7, "bond_A": 1.804, "bader_charge_e": 1.73}, "Ti": {"coordination": 4.0, "bond_A": 1.916, "bader_charge_e": 2.06}, "N": {"coordination": 3.9, "bond_A": 1.879, "bader_charge_e": -2.4}}}, "gap_eV": {"r²SCAN+rVV10": 2.25, "HSE06": 3.19}}}, "changes": {"from": "AlN, stress-free", "the barrier to uniform reversal by the layered hexagonal structure, in meV per formula unit": {"r²SCAN+rVV10": -66.5, "r²SCAN": -65.7, "PBEsol": -66.1, "LDA": -70.2, "HSE06": -65.3, "methods_agree_on_the_sign": "yes"}, "the barrier on the lowest free path found, in meV per formula unit": {"r²SCAN+rVV10": -19.8, "r²SCAN": -19.7, "PBEsol": -18.4, "LDA": -19.0, "HSE06": -20.2, "methods_agree_on_the_sign": "yes"}, "the polarisation that reverses by the layered hexagonal structure, in μC/cm²": {"r²SCAN+rVV10": -3.4, "r²SCAN": -3.1, "PBEsol": -3.5, "LDA": -4.0, "methods_agree_on_the_sign": "yes"}}, "r²SCAN+rVV10_structure_at_the_top_by_the_layered_hexagonal_structure": {"cell_A": [[9.805, 0.0, 0.0], [0.0, 11.322, 0.0], [0.0, 0.0, 8.394]], "fractional_positions": {"Al": "0.9991 0.9974 0.9673; 0.1683 0.2481 0.9672; 0.0018 0.1640 0.2183; 0.1678 0.4139 0.2147; 0.0019 0.9976 0.4691; 0.1682 0.2444 0.4697; 0.0014 0.1646 0.7183; 0.1681 0.4148 0.7234; 0.0006 0.5016 0.9623; 0.1695 0.7518 0.9554; 0.0015 0.6693 0.2187; 0.1697 0.9204 0.2220; 0.0005 0.5009 0.4746; 0.1697 0.7546 0.4799; 0.0029 0.6679 0.7175; 0.1731 0.9199 0.7143; 0.3364 0.0011 0.9719; 0.4995 0.2498 0.9629; 0.3345 0.1640 0.2227; 0.4967 0.4108 0.2182; 0.4997 0.2459 0.4731; 0.3350 0.1651 0.7144; 0.3381 0.5012 0.9574; 0.4989 0.7556 0.9532; 0.5011 0.9249 0.2178; 0.4969 0.7577 0.4829; 0.4970 0.9222 0.7181; 0.8311 0.2440 0.9615; 0.6629 0.1610 0.2124; 0.6637 0.0002 0.4739; 0.8319 0.2461 0.4754; 0.6630 0.1651 0.7230; 0.8315 0.4148 0.7179; 0.6607 0.4973 0.9540; 0.8325 0.7535 0.9607; 0.8297 0.9221 0.2134; 0.6638 0.4980 0.4824; 0.8345 0.7527 0.4761; 0.6621 0.6653 0.7169; 0.8300 0.9202 0.7226", "Be": "0.3349 0.9998 0.4644; 0.5008 0.4110 0.7198; 0.3357 0.6696 0.7201; 0.6641 0.9976 0.9605", "Ti": "0.3312 0.6675 0.2182; 0.3371 0.5003 0.4884; 0.8334 0.4138 0.2188; 0.6663 0.6689 0.2200", "N": "0.9998 0.9993 0.2233; 0.1660 0.2501 0.2252; 0.9988 0.1656 0.4730; 0.1648 0.4147 0.4760; 0.0012 0.9989 0.7238; 0.1662 0.2497 0.7226; 0.0001 0.1662 0.9745; 0.1675 0.4183 0.9716; 0.0030 0.5010 0.2246; 0.1649 0.7520 0.2267; 0.0011 0.6674 0.4727; 0.1737 0.9204 0.4726; 0.9992 0.4999 0.7231; 0.1740 0.7470 0.7197; 0.0006 0.6679 0.9742; 0.1653 0.9144 0.9743; 0.3335 0.0007 0.2099; 0.5005 0.2470 0.2257; 0.3332 0.1601 0.4730; 0.5014 0.4147 0.4622; 0.3338 0.0024 0.7371; 0.4992 0.2574 0.7215; 0.3334 0.1702 0.9746; 0.4996 0.4166 0.9841; 0.3307 0.4983 0.2228; 0.5014 0.7552 0.2262; 0.3354 0.6686 0.4672; 0.4904 0.9208 0.4734; 0.3390 0.5016 0.7225; 0.4940 0.7484 0.7208; 0.3355 0.6678 0.9771; 0.5092 0.9186 0.9733; 0.6671 0.0001 0.2359; 0.8326 0.2469 0.2231; 0.6674 0.1686 0.4759; 0.8335 0.4163 0.4749; 0.6650 0.0003 0.7116; 0.8342 0.2495 0.7244; 0.6656 0.1609 0.9706; 0.8318 0.4166 0.9724; 0.6643 0.4984 0.2271; 0.8347 0.7519 0.2237; 0.6654 0.6668 0.4754; 0.8352 0.9154 0.4754; 0.6606 0.4957 0.7204; 0.8321 0.7481 0.7236; 0.6650 0.6650 0.9718; 0.8270 0.9190 0.9714"}}, "run_times": ["one route's r²SCAN+rVV10 relaxations and elastic bands in our DFT code, with starts and steps from PET-MAD (96 atoms): 683 s on 8 vCPUs (AMD EPYC 9755).", "a search for paths with PET-MAD, and its r²SCAN+rVV10 saddles in our DFT code, 2 runs (96 atoms): 2,570 to 5,053 s each on 16 vCPUs (AMD EPYC 9755, Intel Xeon 6975P-C).", "r²SCAN+rVV10 single points in our DFT code, with a search for lower electronic states and Bader charges (96 atoms): 705 s on 8 vCPUs (AMD EPYC 9755).", "the phases, bands and saddle relaxed again in r²SCAN, in our DFT code, with steps from PET-MAD (96 atoms): 393 s on 8 vCPUs (AMD EPYC 9755).", "r²SCAN single points in our DFT code, with a search for lower electronic states (96 atoms): 240 s on 8 vCPUs (AMD EPYC 9755).", "the phases, bands and saddle relaxed again in PBEsol, in our DFT code, with steps from PET-MAD (96 atoms): 396 s on 8 vCPUs (AMD EPYC 9755).", "PBEsol single points in our DFT code, with a search for lower electronic states (96 atoms): 57 s on 8 vCPUs (AMD EPYC 9755).", "the phases, bands and saddle relaxed again in LDA, in our DFT code, with steps from PET-MAD (96 atoms): 339 s on 8 vCPUs (AMD EPYC 9755).", "LDA single points in our DFT code, with a search for lower electronic states (96 atoms): 64 s on 8 vCPUs (AMD EPYC 9755).", "HSE06 single points in our DFT code, with a search for lower electronic states (96 atoms): 34 s on one H100.", "r²SCAN+rVV10 single points in our DFT code, with a search for lower electronic states and Berry phases (96 atoms): 358 s on 8 vCPUs (AMD EPYC 9755).", "r²SCAN single points in our DFT code, with a search for lower electronic states and Berry phases (96 atoms): 399 s on 8 vCPUs (AMD EPYC 9755).", "PBEsol single points in our DFT code, with a search for lower electronic states and Berry phases (96 atoms): 87 s on 8 vCPUs (AMD EPYC 9755).", "LDA single points in our DFT code, with a search for lower electronic states and Berry phases (96 atoms): 65 s on 8 vCPUs (AMD EPYC 9755)."]}